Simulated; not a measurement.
{"formula": "Nb5Sb4", "space_group": "I4/m", "property": "surface energy and work function", "of": {"face": "(3 1 0)", "termination": "Sb (out of NbSb), with Nb at 0.42 Å, Sb at 1.20 Å, Nb (out of NbSb) at 2.06 Å and Nb at 2.69 Å beneath it as cut"}, "method": {"name": "r²SCAN on a slab", "program": "dft", "known_error": "In our r²SCAN tests, work functions were 0.2 eV too low on average and up to 0.7 (37 faces of 16 crystals), and five elements' mean surface energies within 21% of measurement; compounds' are untested."}, "notes": ["The surface stress is rough: in our test on one face of a metal, it went from 0.8 to 1.9 N/m with the mesh and the thickness.", "The cut isn't flat, but goes round some atoms.", "The cut breaks 10.2 Nb–Nb (3.38 Å) and 10.2 Nb–Sb (2.80 Å) bonds per nm², for the two new faces together.", "The slab is bare and stoichiometric. A learned potential (PET-OMat) chose its cut and starting positions, from which r²SCAN relaxed it. A reconstruction may have been missed, and no other thickness was tried.", "The values leave out spin–orbit coupling."], "caution": "The crystal's structure or ground state is in some doubt; see the notes after the results.", "structure": {"cell": {"a": 10.386, "c": 3.581}, "sites": [["Nb", "2a", 0, 0, 0], ["Nb", "8h", 0.3114, 0.3734, 0], ["Sb", "8h", 0.0543, 0.2914, 0]], "relaxed_in": "r²SCAN", "starting_structure": "a measured one from the Crystallography Open Database", "slab": {"atoms": 36, "thickness_A": 13.1, "surface_cell": {"a": 3.58, "b": 16.52, "gamma": 83.8}}}, "values": {"surface_energy_J_per_m2": 1.01, "work_function_eV": 4.73, "tensile_surface_stress_averaged_over_directions_N_per_m": 0.3, "outer_atoms_move_out_from_slab_middle_A": {"Sb": 0.3}}, "ground_state": {"method": "r²SCAN", "program": "dft", "energy_above_hull_meV_per_atom": 0, "magnetic_order": "none"}, "notes_on_the_results": {"notes": ["Relaxing forms new Nb–Nb bonds of 2.52 Å in place of severed ones.", "The remaining notes are on the crystal's structure and ground state.", "Learned potentials relaxed some other structures of this formula and put them higher, and DFT didn't calculate them, so one may still be lower."]}, "run_times": {"this_property": ["The learned potential PET-OMat, first guess at the structure, which DFT may not use (9 atoms): 7 s on 4 vCPUs (AMD EPYC).", "The learned potential PET-OMat, screening and relaxations of candidate slabs, 3 runs (at most 112 atoms): from 31 s (1 face) to 2.8 min (15 faces) on 16 vCPUs, summing to 3.9 min.", "r²SCAN relaxation in a fixed cell (18 atoms, 55 k-points, cell with vacuum, 5 steps): 72 s on 4 vCPUs (Intel Xeon 6975P-C).", "r²SCAN single point, 2 runs: 72 s (18 atoms, 128 k-points, cell with vacuum) and 3.7 min (9 atoms, 1,152 k-points) on 4 vCPUs (Intel Xeon).", "r²SCAN relaxation in a fixed cell, 2 runs (cell with vacuum, 7 steps): 28 s (27 atoms, 44 k-points) and 2.0 min (36 atoms, 33 k-points) on 16 vCPUs.", "r²SCAN single point, 4 runs: from 50 s (9 atoms, 1,248 k-points) to 2.1 min (36 atoms, 64 k-points, cell with vacuum) on 16 vCPUs (Intel Xeon), summing to 5.3 min.", "Together these used 3.5 vCPU-hours.", "These runs were for 3 cuts of its faces together."]}}